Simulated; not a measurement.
{"subject": "A step of wet etching: the Si–O bond of Si(OH)₃–OSn(OH)₃, attacked in water by H₃O⁺ (hydrolysis), with 3 further water molecules", "context": "The cluster is a free molecule that stands for one site of a silicate of Sn, with no lattice to hold it. A metal starts with at most four neighbours here, fewer than it has in many solids, and so may react far more easily than its film. Its levels include its uptake of water, which is taken to be fast, so they aren't like for like with a nonmetal's. It can take up only the case's own few waters, which it shares with any second metal, so it may still have too few. The etchant is met in acid baths. Clusters and etchants are crossed systematically, so this needn't be a workable etch, and one step's rate isn't a film's etch rate.", "cluster_smiles": "[OH][Sn]([OH])([OH])[O:2][Si:1](O)(O)O", "etchant_smiles": "[OH3+:3]", "numbered_atoms": "1 is the centre, 2 leaves it, and 3 or an atom like it attacks. Protons on N, O, S and halogens are free to move, so the names are of the starting forms.", "total_charge": 1, "method": {"search": "A learned potential (OrbMol-v2), with a correction for the solvent that we fitted to DFT, searched at random for the complexes, intermediates and saddles, with protons passing directly or by way of the other molecules. It kept only paths on which the named etchant breaks the named bond, though a water may bind the centre too, and which leave the cluster's other bonds whole. So an attack by another of the molecules, on another bond or on a capping group may be faster. It also left out structures with a further bridge to a metal, which can be much lower. Most of that search ran on a quicker network that we taught to copy the potential, which then refined the lowest. A second search tried more of the waters on each metal, and other ways of sharing them and their protons, at the minima and saddles of the likelier paths, and a third did so again at those that then seemed to decide the barrier. DFT converged those that seemed clearly lower, and ωB97M-V chose among them. B3LYP-D4 binds each of a metal's ligands about 10 kJ/mol more weakly than ωB97M-V. That, and its liking for H₃O⁺, were then allowed for in choosing those forms, the paths and the side wells. All structures are closed shells, so no path by way of radicals, or of the solid's own electrons and holes, was searched.", "structures_and_vibrations": "B3LYP-D4 in PySCF, in a C-PCM continuum of water with SMD's radii (but at least 2 Å for metals), then converged the lowest candidates, followed each saddle downhill to both its ends by relaxations in short steps, and gave the vibrations, by differences of its forces. Its basis is def2-SVP on H to F, and def2-TZVP on heavier atoms without the main groups' f functions, with diffuse functions on N, chalcogens and halogens. Every structure, vibration and energy here is from DFT or beyond. ", "energies": "Final energies are single points by PySCF, in the def2-TZVPD basis with density fitting, in SMD's continuum of water at 25 °C, with SMD18's radii for Br and I and at least 2 Å for each metal. Elements past Kr have def2's scalar-relativistic core potentials, and there is no other relativity, no spin–orbit coupling and no counterpoise correction. The second continuum is C-PCM, with 1.2 times the van der Waals radii (1.32 Å for H, and at least 2.4 Å for metals) and no surface tensions. The values in a vacuum are on the same structures. There most ions with two or more negative charges don't bind their last electrons, which only the basis holds in. CCSD(T) is a composite estimate of its basis limit in a vacuum, with ωB97M-V's solvation energy added: Hartree–Fock in quadruple zeta, MP2's correlation extrapolated from triple and quadruple zeta (both by PySCF), and Psi4's DLPNO-CCSD(T) less its local MP2 in triple zeta, with its normal cut-offs, but for a tight one on pairs and looser ones on triples. The bases are jun-cc-pV(n+d)Z for H, B to F and Al to Cl, cc-pwCVnZ for the d block, and aug-cc-pwCVnZ less its highest diffuse shell for the heavier p block, with core potentials from Cu on. The d block's outer cores and the heavier p block's d shells are correlated, and other cores are frozen. On 14 small reactions of ours, the local approximation was 0.014 eV (0.6% of their mean size) from canonical CCSD(T) on average, and at most 0.04 eV (3%), and bound every complex a little too weakly.", "charges_and_bond_orders": "Charges, Wiberg's bond orders (both in intrinsic atomic orbitals) and frontier levels are ωB97M-V's in SMD. Atoms are numbered by their lines in that point's own structure, and angles are in degrees.", "free_energies": "A free energy adds to each method's energy the zero-point and thermal terms of a rigid rotor and harmonic oscillator, with Grimme's free-rotor entropy for soft modes, at 1 mol/L. Each state is the lowest arrangement that was found for it, with no symmetry number or entropy of conformers, so values are for one bond. Changes of conformer and of hydrogen bonds, the moves of protons away from an intermediate's centre or within the reactants' and products' complexes, and a metal's uptake of water are all taken to be fast.", "barriers_and_rates": "The barrier is the largest rise in free energy along the path, from the separate reactants, their complex, or any intermediate that is reached before that rise's top. B3LYP-D4, with estimated thermal terms, judges which minima off the path are so reached. But where such a minimum seemed deep enough to raise the barrier, and its way in lay within about 30 kJ/mol of that top, ωB97M-V at 25 °C settles it for all methods. Every method's barrier is along the path that is lowest by ωB97M-V, which needn't be its own lowest. Rates are Eyring's, with no tunnelling or recrossing. The continuum is that of pure water at 25 °C at every temperature, which is a rough stand-in for a hot or concentrated bath, and its own entropy is counted in the energy. Bringing molecules together costs a gas's entropy here, so a barrier from the separate reactants probably grows too fast with temperature, by roughly 15 kJ/mol in 100 K, and these rates give no reliable activation energy."}, "known_errors": "These calculations missed their check against measurements, in every method. On 31 measured rates of molecules in water, ωB97M-V's barriers are 13 kJ/mol (17%) off on average, which is over a hundredfold in rate. It orders 49 of 53 clearly different pairs of molecules' rates rightly, but its differences are about as far off as the measured ones are large. Against 19 etch rates of Si, Ge and their compounds, each taken as one site's barrier, it's 27 kJ/mol (30%) off, and orders only 16 of 21 clear pairs rightly, so it doesn't predict selectivities. Its 22 activation energies are 30 kJ/mol (51%) too low on average. No molecule tested an oxidation, fluoride's attack on Si, or any bond of Si or Ge but Si–O, and nothing tested HfO₂, ZrO₂, a low-k film or any III–V compound but AlN. For Si–O bonds, ωB97M-V's barriers are 13 kJ/mol (19%) too high on average for four methylsiloxanes with H₃O⁺ and OH⁻, but 30 (30%) too low against six etch rates of silica. Water's own path also runs in such a bath, so a barrier above water's doesn't mean that this etchant slows the step. In our own tests, three new searches in place of the one, with an earlier and less thorough way of following them up, moved 102 barriers by 4 kJ/mol (6%) on average, 13 of them by over 10, and by at most 26. Converging and vibrating the structures again in a triple-zeta basis on every atom moved 21 smaller cases' barriers by 1.2 kJ/mol (1.4%) on average, and by at most 4. The forces leave out the grid's response. Adding it, on a finer grid, moved 34 structures' free energies by 0.3 kJ/mol on average (0.4% of a typical barrier), and by at most 3.", "separate_reactants": {"about": "The zero of every level is the cluster alone at 1 mol/L, and the etchant together with its waters at 1 mol/L, each in the continuum. Its metal has taken up no more water there, so the other levels include any that it then binds.", "cluster": {"centre": "Si2", "centre's_charge": 1.94, "centre's_neighbours": [{"atoms": "Si2–O5", "group": "O(Sn), which leaves", "length_ang": 1.633, "bond_order": 0.76, "charge": -1.03, "hydrogen_bonds_accepted": 0}, {"atoms": "Si2–O1", "group": "OH", "length_ang": 1.639, "bond_order": 0.75, "charge": -0.93, "hydrogen_bonds_accepted": 0, "angle_from_the_leaving_atom": 109}, {"atoms": "Si2–O3", "group": "OH", "length_ang": 1.637, "bond_order": 0.74, "charge": -0.92, "hydrogen_bonds_accepted": 0, "angle_from_the_leaving_atom": 111}, {"atoms": "Si2–O4", "group": "OH", "length_ang": 1.636, "bond_order": 0.74, "charge": -0.92, "hydrogen_bonds_accepted": 0, "angle_from_the_leaving_atom": 112}], "highest_filled_eV": -11.236, "lowest_empty_eV": -0.272}, "etchant_with_its_waters": {"molecules": "H₃O⁺ + 3 H₂O", "highest_filled_eV": -12.24, "imaginary_modes_counted_as_real_per_cm": ["30i"]}}, "mechanism": "associative: the centre takes a new group, and the bond breaks afterwards", "lowest_path_found": [{"point": "the reactants' complex", "molecules": "SiSnH₁₁O₉⁺ + 2 H₂O", "free_energy_at_25_C_kJ_per_mol": {"ωB97M-V": -43.4, "PBE0-D3(BJ)": -34.2, "r²SCAN-D4": -48.3, "LC-ωPBE-D3(BJ)": -38.2, "ωB97M-V in C-PCM": -55.2}, "energy_without_thermal_terms_by_ωB97M-V_kJ_per_mol": -125.5, "centre": "Si6", "centre's_charge": 1.95, "centre's_neighbours": [{"atoms": "Si6–O5", "group": "O(Sn), which leaves", "length_ang": 1.598, "bond_order": 0.83, "charge": -1.04, "hydrogen_bonds_accepted": 0}, {"atoms": "Si6–O7", "group": "OH", "length_ang": 1.644, "bond_order": 0.71, "charge": -0.89, "hydrogen_bonds_accepted": 1, "angle_from_the_leaving_atom": 107}, {"atoms": "Si6–O8", "group": "OH", "length_ang": 1.654, "bond_order": 0.69, "charge": -0.88, "hydrogen_bonds_accepted": 1, "angle_from_the_leaving_atom": 106}, {"atoms": "Si6–O9", "group": "OH", "length_ang": 1.635, "bond_order": 0.76, "charge": -0.91, "hydrogen_bonds_accepted": 0, "angle_from_the_leaving_atom": 115}]}, {"point": "saddle 1", "what": "Between the two ends of its descents, Si6–O10 forms.", "unstable_mode_per_cm": "119i", "that_mode_mostly_changes": ["Si6–O10"], "free_energy_at_25_C_kJ_per_mol": {"ωB97M-V": 12.8, "PBE0-D3(BJ)": 29.8, "r²SCAN-D4": 11.4, "LC-ωPBE-D3(BJ)": 22.2, "ωB97M-V in C-PCM": 11.0}, "energy_without_thermal_terms_by_ωB97M-V_kJ_per_mol": -73.7, "centre": "Si6", "centre's_charge": 1.91, "centre's_neighbours": [{"atoms": "Si6–O5", "group": "OH(Sn), which leaves", "length_ang": 1.736, "bond_order": 0.55, "charge": -0.83, "hydrogen_bonds_accepted": 0}, {"atoms": "Si6–O7", "group": "OH", "length_ang": 1.663, "bond_order": 0.68, "charge": -0.86, "hydrogen_bonds_accepted": 2, "angle_from_the_leaving_atom": 94}, {"atoms": "Si6–O8", "group": "OH", "length_ang": 1.624, "bond_order": 0.79, "charge": -0.93, "hydrogen_bonds_accepted": 0, "angle_from_the_leaving_atom": 100}, {"atoms": "Si6–O9", "group": "OH", "length_ang": 1.63, "bond_order": 0.78, "charge": -0.9, "hydrogen_bonds_accepted": 0, "angle_from_the_leaving_atom": 96}, {"atoms": "Si6–O10", "group": "OH₂", "length_ang": 2.26, "bond_order": 0.22, "charge": -0.71, "hydrogen_bonds_accepted": 0, "angle_from_the_leaving_atom": 177}]}, {"point": "intermediate 1", "what": "an adduct", "molecules": "SiSnH₁₃O₁₀⁺ + H₂O", "free_energy_at_25_C_kJ_per_mol": {"ωB97M-V": 11.3, "PBE0-D3(BJ)": 27.9, "r²SCAN-D4": 9.5, "LC-ωPBE-D3(BJ)": 19.4, "ωB97M-V in C-PCM": 9.6}, "energy_without_thermal_terms_by_ωB97M-V_kJ_per_mol": -77.0, "centre": "Si6", "centre's_charge": 1.9, "centre's_neighbours": [{"atoms": "Si6–O5", "group": "OH(Sn), which leaves", "length_ang": 1.761, "bond_order": 0.52, "charge": -0.83, "hydrogen_bonds_accepted": 0}, {"atoms": "Si6–O7", "group": "OH", "length_ang": 1.672, "bond_order": 0.67, "charge": -0.86, "hydrogen_bonds_accepted": 2, "angle_from_the_leaving_atom": 92}, {"atoms": "Si6–O8", "group": "OH", "length_ang": 1.629, "bond_order": 0.78, "charge": -0.93, "hydrogen_bonds_accepted": 0, "angle_from_the_leaving_atom": 98}, {"atoms": "Si6–O9", "group": "OH", "length_ang": 1.639, "bond_order": 0.77, "charge": -0.9, "hydrogen_bonds_accepted": 0, "angle_from_the_leaving_atom": 93}, {"atoms": "Si6–O10", "group": "OH₂", "length_ang": 2.076, "bond_order": 0.3, "charge": -0.69, "hydrogen_bonds_accepted": 0, "angle_from_the_leaving_atom": 177}]}, {"point": "saddle 2", "what": "Between the two ends of its descents, H25 moves from O10 to O3.", "unstable_mode_per_cm": "583i", "that_mode_mostly_changes": ["O10–H25", "O3–H25"], "free_energy_at_25_C_kJ_per_mol": {"ωB97M-V": 20.4, "PBE0-D3(BJ)": 27.1, "r²SCAN-D4": 7.5, "LC-ωPBE-D3(BJ)": 21.3, "ωB97M-V in C-PCM": 15.8}, "energy_without_thermal_terms_by_ωB97M-V_kJ_per_mol": -63.2, "centre": "Si6", "centre's_charge": 1.89, "centre's_neighbours": [{"atoms": "Si6–O5", "group": "OH(Sn), which leaves", "length_ang": 1.751, "bond_order": 0.55, "charge": -0.83, "hydrogen_bonds_accepted": 0}, {"atoms": "Si6–O7", "group": "OH", "length_ang": 1.659, "bond_order": 0.76, "charge": -0.9, "hydrogen_bonds_accepted": 0, "angle_from_the_leaving_atom": 127}, {"atoms": "Si6–O8", "group": "OH", "length_ang": 1.688, "bond_order": 0.66, "charge": -0.87, "hydrogen_bonds_accepted": 1, "angle_from_the_leaving_atom": 110}, {"atoms": "Si6–O9", "group": "OH", "length_ang": 1.726, "bond_order": 0.61, "charge": -0.9, "hydrogen_bonds_accepted": 1, "angle_from_the_leaving_atom": 88}, {"atoms": "Si6–O10", "group": "OH₂", "length_ang": 1.824, "bond_order": 0.48, "charge": -0.78, "hydrogen_bonds_accepted": 0, "angle_from_the_leaving_atom": 84}], "other_changing_bonds": [{"atoms": "O3–H25", "length_ang": 1.205, "bond_order": 0.42}, {"atoms": "O10–H25", "length_ang": 1.204, "bond_order": 0.41}]}, {"point": "intermediate 2", "what": "an adduct", "molecules": "SiSnH₁₃O₁₀⁺ + H₂O", "free_energy_at_25_C_kJ_per_mol": {"ωB97M-V": 2.5, "PBE0-D3(BJ)": 15.3, "r²SCAN-D4": -2.2, "LC-ωPBE-D3(BJ)": 7.1, "ωB97M-V in C-PCM": 0.7}, "energy_without_thermal_terms_by_ωB97M-V_kJ_per_mol": -90.1, "centre": "Si6", "centre's_charge": 1.89, "centre's_neighbours": [{"atoms": "Si6–O5", "group": "OH(Sn), which leaves", "length_ang": 1.907, "bond_order": 0.4, "charge": -0.83, "hydrogen_bonds_accepted": 0}, {"atoms": "Si6–O7", "group": "OH", "length_ang": 1.698, "bond_order": 0.63, "charge": -0.84, "hydrogen_bonds_accepted": 2, "angle_from_the_leaving_atom": 85}, {"atoms": "Si6–O8", "group": "OH", "length_ang": 1.712, "bond_order": 0.65, "charge": -0.94, "hydrogen_bonds_accepted": 0, "angle_from_the_leaving_atom": 177}, {"atoms": "Si6–O9", "group": "OH", "length_ang": 1.688, "bond_order": 0.66, "charge": -0.86, "hydrogen_bonds_accepted": 1, "angle_from_the_leaving_atom": 85}, {"atoms": "Si6–O10", "group": "OH", "length_ang": 1.667, "bond_order": 0.72, "charge": -0.91, "hydrogen_bonds_accepted": 0, "angle_from_the_leaving_atom": 84}]}, {"point": "saddle 3", "what": "Between the two ends of its descents, Si6–O5 breaks.", "unstable_mode_per_cm": "136i", "that_mode_mostly_changes": ["O5–Si6"], "free_energy_at_25_C_kJ_per_mol": {"ωB97M-V": 8.9, "PBE0-D3(BJ)": 23.8, "r²SCAN-D4": 4.7, "LC-ωPBE-D3(BJ)": 17.9, "ωB97M-V in C-PCM": 6.3}, "energy_without_thermal_terms_by_ωB97M-V_kJ_per_mol": -82.6, "centre": "Si6", "centre's_charge": 1.91, "centre's_neighbours": [{"atoms": "Si6–O5", "group": "OH(Sn), which leaves", "length_ang": 2.235, "bond_order": 0.24, "charge": -0.86, "hydrogen_bonds_accepted": 0}, {"atoms": "Si6–O7", "group": "OH", "length_ang": 1.68, "bond_order": 0.65, "charge": -0.84, "hydrogen_bonds_accepted": 2, "angle_from_the_leaving_atom": 79}, {"atoms": "Si6–O8", "group": "OH", "length_ang": 1.672, "bond_order": 0.69, "charge": -0.94, "hydrogen_bonds_accepted": 0, "angle_from_the_leaving_atom": 177}, {"atoms": "Si6–O9", "group": "OH", "length_ang": 1.665, "bond_order": 0.69, "charge": -0.86, "hydrogen_bonds_accepted": 1, "angle_from_the_leaving_atom": 80}, {"atoms": "Si6–O10", "group": "OH", "length_ang": 1.642, "bond_order": 0.76, "charge": -0.9, "hydrogen_bonds_accepted": 0, "angle_from_the_leaving_atom": 83}]}, {"point": "the products' complex", "molecules": "SnH₉O₆⁺ + SiH₄O₄ + H₂O", "free_energy_at_25_C_kJ_per_mol": {"ωB97M-V": -25.4, "PBE0-D3(BJ)": -15.8, "r²SCAN-D4": -30.3, "LC-ωPBE-D3(BJ)": -17.6, "ωB97M-V in C-PCM": -26.3}, "energy_without_thermal_terms_by_ωB97M-V_kJ_per_mol": -109.1, "centre": "Si6", "centre's_charge": 1.95, "centre's_neighbours": [{"atoms": "Si6–O5", "group": "OH(Sn), which leaves", "length_ang": 3.523, "bond_order": 0, "charge": -0.89, "hydrogen_bonds_accepted": 1}, {"atoms": "Si6–O7", "group": "OH", "length_ang": 1.627, "bond_order": 0.77, "charge": -0.94, "hydrogen_bonds_accepted": 0}, {"atoms": "Si6–O8", "group": "OH", "length_ang": 1.63, "bond_order": 0.77, "charge": -0.91, "hydrogen_bonds_accepted": 0}, {"atoms": "Si6–O9", "group": "OH", "length_ang": 1.624, "bond_order": 0.77, "charge": -0.95, "hydrogen_bonds_accepted": 0}, {"atoms": "Si6–O10", "group": "OH", "length_ang": 1.665, "bond_order": 0.68, "charge": -0.88, "hydrogen_bonds_accepted": 1}]}], "barrier": {"at_25_C_kJ_per_mol": {"ωB97M-V": 63.8, "PBE0-D3(BJ)": 64.0, "r²SCAN-D4": 59.7, "LC-ωPBE-D3(BJ)": 60.4, "ωB97M-V in C-PCM": 71.0}, "range_over_the_methods_kJ_per_mol": 11.3, "that_range_as_percent_of_ωB97M-V's_barrier": 18, "by_ωB97M-V_it_runs": "from the reactants' complex to saddle 2", "its_parts_by_ωB97M-V_kJ_per_mol": {"energy_in_a_vacuum": 87.8, "the_continuum": -25.5, "zero_point_energy": -4.4, "thermal_enthalpy": -5.7, "minus_T_times_entropy": 11.7}, "the_same_rise_by_the_structures'_B3LYP-D4_kJ_per_mol": 80.3}, "rates": [{"celsius": 25, "barrier_by_ωB97M-V_kJ_per_mol": 63.8, "log10_of_the_rate_per_second_with_1_mol_per_L_of_etchant": {"ωB97M-V": 1.6, "PBE0-D3(BJ)": 1.6, "r²SCAN-D4": 2.3, "LC-ωPBE-D3(BJ)": 2.2, "ωB97M-V in C-PCM": 0.3}}, {"celsius": 80, "barrier_by_ωB97M-V_kJ_per_mol": 65.8, "log10_of_the_rate_per_second_with_1_mol_per_L_of_etchant": {"ωB97M-V": 3.1, "PBE0-D3(BJ)": 3.3, "r²SCAN-D4": 3.9, "LC-ωPBE-D3(BJ)": 3.8, "ωB97M-V in C-PCM": 2.1}}, {"celsius": 160, "barrier_by_ωB97M-V_kJ_per_mol": 69.0, "log10_of_the_rate_per_second_with_1_mol_per_L_of_etchant": {"ωB97M-V": 4.6, "PBE0-D3(BJ)": 4.9, "r²SCAN-D4": 5.6, "LC-ωPBE-D3(BJ)": 5.2, "ωB97M-V in C-PCM": 3.8}}], "another_path": {"mechanism": "associative: the centre takes a new group, and the bond breaks afterwards", "points": ["the reactants' complex", "saddle 1", "intermediate 1", {"point": "saddle 4", "what": "Between the two ends of its descents, Si6–O5 breaks and H25 moves from O10 to O3.", "unstable_mode_per_cm": "347i", "that_mode_mostly_changes": ["O3–H25", "O10–H25"], "free_energy_at_25_C_kJ_per_mol": {"ωB97M-V": 21.1, "PBE0-D3(BJ)": 30.9, "r²SCAN-D4": 11.2, "LC-ωPBE-D3(BJ)": 23.4, "ωB97M-V in C-PCM": 18.1}, "energy_without_thermal_terms_by_ωB97M-V_kJ_per_mol": -52.1, "centre": "Si6", "centre's_charge": 1.9, "centre's_neighbours": [{"atoms": "Si6–O5", "group": "OH(Sn), which leaves", "length_ang": 1.908, "bond_order": 0.42, "charge": -0.84, "hydrogen_bonds_accepted": 0}, {"atoms": "Si6–O7", "group": "OH", "length_ang": 1.681, "bond_order": 0.66, "charge": -0.86, "hydrogen_bonds_accepted": 1, "angle_from_the_leaving_atom": 84}, {"atoms": "Si6–O8", "group": "OH", "length_ang": 1.659, "bond_order": 0.74, "charge": -0.9, "hydrogen_bonds_accepted": 0, "angle_from_the_leaving_atom": 89}, {"atoms": "Si6–O9", "group": "OH", "length_ang": 1.702, "bond_order": 0.65, "charge": -0.95, "hydrogen_bonds_accepted": 0, "angle_from_the_leaving_atom": 177}, {"atoms": "Si6–O10", "group": "OH₂", "length_ang": 1.724, "bond_order": 0.57, "charge": -0.76, "hydrogen_bonds_accepted": 0, "angle_from_the_leaving_atom": 85}], "other_changing_bonds": [{"atoms": "O3–H25", "length_ang": 1.29, "bond_order": 0.34}, {"atoms": "O10–H25", "length_ang": 1.135, "bond_order": 0.48}]}, "the products' complex"], "barrier_at_25_C_kJ_per_mol": {"ωB97M-V": 64.5, "PBE0-D3(BJ)": 65.1, "r²SCAN-D4": 59.7, "LC-ωPBE-D3(BJ)": 61.6, "ωB97M-V in C-PCM": 73.2}}, "net_reaction": {"about": "That bond's reaction with the neutral reagent, between separate molecules in the continuum with no explicit water, each at 1 mol/L but for water, which is pure. Against eight measured equilibria, ωB97M-V's net reactions are 28 kJ/mol (109%) too favourable for the four in which HF replaces a borate's OH, and 6 (47%) off on average for the rest.", "smiles": "O + O[Si](O)(O)[O][Sn]([OH])([OH])[OH] >> O[Si](O)(O)O + [OH][Sn]([OH])([OH])[OH]", "free_energy_at_25_C_kJ_per_mol": {"ωB97M-V": -6.4, "PBE0-D3(BJ)": -5.8, "r²SCAN-D4": -7.1, "LC-ωPBE-D3(BJ)": -4.6, "CCSD(T)": -5.3, "ωB97M-V in C-PCM": -5.3}, "energy_without_thermal_terms_by_ωB97M-V_kJ_per_mol": 20.4}, "other_saddles_or_held_points": {"about": "These are the structures' own B3LYP-D4 energies, with no thermal terms, above the reactants' complex. None is on the paths above.", "list": [{"between": ["the reactants' complex", "intermediate 2"], "is_a_saddle": true, "energy_kJ_per_mol": 97.5, "changing_bonds_ang": ["Sn–O 2.21", "O–H 1.43", "O–Si 1.76", "Si–O 1.88", "O–H 1.06"]}]}, "starts_in_the_search": 11277, "series": ["Si(OH)₃ bound to a metal through O, in which what changes is the group that leaves", "Si(OH)₃–OSn(OH)₃ with each etchant"], "structures_ang": {"the separate cluster": ["O 0.504 0.751 -1.901", "Si 0.842 1.477 -0.471", "O 2.439 1.799 -0.317", "O 0.208 2.984 -0.417", "O 0.300 0.541 0.753", "Sn -0.671 -1.180 0.846", "O -0.505 -1.707 -1.067", "O -2.489 -0.993 1.578", "O 0.161 -2.402 2.144", "H 0.115 -0.151 -1.858", "H 3.061 1.056 -0.338", "H -0.752 3.082 -0.500", "H -1.252 -2.238 -1.394", "H -3.032 -0.382 1.050", "H 1.071 -2.635 1.892"], "the reactants' complex": ["O -0.193 2.423 -0.835", "Sn -0.083 1.308 1.007", "O 1.128 2.650 1.872", "O 0.166 -0.049 2.742", "O -0.921 -0.211 -0.012", "Si -1.254 -1.772 0.084", "O -0.315 -2.546 -1.021", "O -0.882 -2.216 1.634", "O -2.793 -2.182 -0.285", "O 0.485 1.235 -2.997", "O -1.792 2.051 1.754", "O 1.704 -0.933 -1.875", "O 1.823 0.460 0.341", "H 0.272 3.277 -0.815", "H 0.618 3.244 2.446", "H -0.162 -0.967 2.529", "H -0.485 -3.470 -1.261", "H -1.006 -3.123 1.950", "H -3.508 -1.930 0.319", "H 0.925 0.398 -2.710", "H 1.057 -1.651 -1.675", "H 2.505 -1.360 -2.217", "H -2.559 1.575 1.398", "H 0.072 1.946 -1.709", "H -0.289 0.961 -3.512", "H 1.084 -0.142 3.052", "H 1.836 -0.063 -0.523", "H 2.565 1.088 0.318"], "saddle 1": ["O 2.065 1.733 0.338", "Sn -0.081 2.017 0.235", "O -2.066 1.643 0.025", "O 0.000 0.539 1.908", "O 0.122 0.188 -0.961", "Si -0.615 -1.378 -0.826", "O 0.253 -1.806 0.527", "O -2.159 -0.941 -0.582", "O -0.101 -1.920 -2.276", "O -1.523 -3.426 -0.532", "O -0.033 3.356 1.731", "O 2.845 -0.706 0.671", "O 0.255 3.126 -1.403", "H 2.484 2.272 1.031", "H -2.570 1.915 0.809", "H -0.780 0.550 2.490", "H 0.028 -2.643 0.962", "H -2.277 0.031 -0.374", "H -0.335 -2.812 -2.568", "H -2.451 -3.480 -0.815", "H 0.128 -0.401 1.623", "H -1.094 -4.229 -0.871", "H 3.420 -1.018 -0.045", "H -0.128 4.255 1.378", "H 2.024 -1.240 0.601", "H 2.396 0.772 0.464", "H -0.580 3.312 -1.863", "H 0.772 0.293 -1.676"], "intermediate 1": ["O 2.062 1.714 0.338", "Sn -0.090 1.988 0.228", "O -2.083 1.649 0.026", "O -0.012 0.530 1.917", "O 0.096 0.158 -0.931", "Si -0.646 -1.434 -0.799", "O 0.263 -1.809 0.553", "O -2.179 -0.945 -0.547", "O -0.091 -1.895 -2.271", "O -1.478 -3.321 -0.559", "O -0.033 3.346 1.709", "O 2.842 -0.726 0.667", "O 0.254 3.088 -1.418", "H 2.476 2.252 1.035", "H -2.581 1.933 0.810", "H -0.796 0.539 2.494", "H 0.073 -2.641 1.013", "H -2.282 0.031 -0.363", "H -0.329 -2.764 -2.624", "H -2.404 -3.408 -0.841", "H 0.120 -0.409 1.630", "H -1.016 -4.123 -0.860", "H 3.405 -1.042 -0.057", "H -0.112 4.241 1.343", "H 2.011 -1.246 0.600", "H 2.397 0.754 0.462", "H -0.578 3.274 -1.881", "H 0.712 0.264 -1.674"], "saddle 2": ["O -3.366 -0.457 1.250", "Sn -1.380 -0.264 1.193", "O -0.852 -2.270 0.967", "O -1.647 -0.169 -0.980", "O 0.760 -0.019 0.693", "Si 1.706 -0.414 -0.726", "O 3.270 -0.966 -0.770", "O 0.740 -0.333 -2.108", "O 2.212 1.236 -0.760", "O 1.085 -2.105 -0.440", "O -1.450 1.869 0.911", "O 0.151 2.966 -0.742", "O -0.976 -0.057 3.139", "H -3.658 -0.728 2.136", "H -1.565 -2.812 0.587", "H -2.292 -0.815 -1.317", "H 3.384 -1.924 -0.687", "H 0.867 0.475 -2.630", "H 3.087 1.415 -1.129", "H 1.056 -2.683 -1.219", "H -0.817 -0.259 -1.541", "H 0.965 2.402 -0.822", "H -1.360 2.367 1.742", "H 1.064 0.822 1.079", "H 0.107 -2.289 0.237", "H -0.234 3.001 -1.632", "H -0.800 2.301 0.227", "H -0.055 -0.288 3.342"], "intermediate 2": ["O 0.795 -3.195 -0.470", "Sn 1.309 -1.282 -0.204", "O 1.149 -0.693 -2.283", "O 1.773 0.814 0.179", "O -0.667 -0.577 -0.172", "Si -1.631 0.998 -0.646", "O -0.637 1.770 0.492", "O -2.444 2.460 -1.012", "O -0.968 0.755 -2.180", "O -2.953 0.109 -0.156", "O 3.290 -1.491 -0.310", "O -0.328 0.406 2.916", "O 1.229 -1.391 1.954", "H -0.167 -3.303 -0.549", "H 1.923 -0.223 -2.640", "H 0.940 1.336 0.389", "H -0.790 2.726 0.560", "H -3.165 2.405 -1.655", "H -1.115 1.483 -2.803", "H -3.783 0.607 -0.128", "H 2.416 0.972 0.892", "H -0.488 0.981 2.133", "H 3.530 -2.413 -0.496", "H -1.248 -1.183 0.316", "H 0.337 -0.090 -2.398", "H 0.981 -2.265 2.303", "H 0.098 0.977 3.575", "H 0.612 -0.694 2.393"], "saddle 3": ["O 0.781 -1.316 -2.881", "Sn 1.031 0.059 -1.439", "O -0.632 1.354 -2.086", "O 1.128 1.495 0.214", "O -0.384 -0.865 -0.272", "Si -1.975 -0.130 1.116", "O -0.598 0.454 1.881", "O -3.190 0.479 2.090", "O -2.407 0.689 -0.269", "O -2.264 -1.737 1.290", "O 2.420 1.252 -2.248", "O 1.605 -1.308 2.146", "O 2.478 -1.041 -0.264", "H 1.408 -1.191 -3.611", "H -1.415 1.155 -1.485", "H 0.940 2.418 -0.028", "H -0.783 0.974 2.680", "H -3.372 0.010 2.916", "H -3.201 1.239 -0.174", "H -1.580 -2.365 1.016", "H 0.493 1.240 0.945", "H 2.205 -0.982 2.836", "H 2.603 0.990 -3.164", "H -0.769 -1.570 -0.818", "H -0.925 1.214 -3.003", "H 2.197 -1.155 0.716", "H 3.374 -0.660 -0.268", "H 0.831 -0.703 2.163"], "the products' complex": ["O -0.706 -1.323 -0.652", "Sn 1.120 -0.880 0.065", "O 2.893 -0.809 0.986", "O 1.772 -2.820 -0.812", "O 1.527 0.175 -1.610", "Si -1.486 1.980 -1.886", "O -0.250 1.694 -2.905", "O -2.456 3.028 -2.672", "O -2.305 0.648 -1.447", "O -0.906 2.610 -0.459", "O 0.507 -2.032 1.860", "O -1.125 -0.299 3.067", "O 0.366 0.866 1.136", "H -1.171 -1.971 -0.099", "H 3.547 -0.357 0.429", "H 2.509 -3.271 -0.363", "H 0.470 1.129 -2.506", "H -3.283 3.312 -2.254", "H -1.761 -0.124 -1.121", "H -0.383 3.427 -0.504", "H 1.077 -3.488 -0.954", "H -2.083 -0.390 2.935", "H -0.144 -1.533 2.431", "H 2.389 0.618 -1.559", "H -1.009 -0.075 4.005", "H 1.244 -2.293 2.439", "H -0.249 0.630 1.879", "H -0.104 1.544 0.571"], "saddle 4": ["O -0.629 -3.828 -0.214", "Sn -0.831 -1.855 -0.480", "O 0.181 -1.310 1.245", "O 2.457 1.946 2.594", "O -0.976 0.283 -0.701", "Si 0.278 1.710 -0.525", "O 1.113 0.911 -1.746", "O -0.957 2.792 -0.763", "O 1.469 2.916 -0.372", "O 0.543 1.075 1.056", "O -2.048 -2.131 -2.041", "O 1.000 -1.648 -1.634", "O -2.621 -1.590 0.813", "H -0.083 -4.026 0.564", "H 1.002 -1.807 1.394", "H 2.873 2.749 2.241", "H 1.951 1.336 -1.986", "H -1.843 2.480 -0.991", "H 1.177 3.749 0.022", "H 1.290 1.456 1.623", "H 2.123 2.204 3.469", "H 1.161 -0.661 -1.810", "H -2.277 -1.284 -2.456", "H -1.845 0.522 -0.339", "H 0.407 -0.040 1.223", "H -2.493 -1.763 1.763", "H -3.416 -2.084 0.542", "H 0.993 -2.106 -2.493"]}, "run_times": ["search by a learned potential (OrbMol-v2) plus a model of solvation (28 atoms): 703 s on 32 vCPUs (Intel Xeon).", "convergence of saddles, with the descents to their ends, by B3LYP-D4 in C-PCM water, in PySCF, 5 runs (28 atoms): 275 to 1,199 s each on 16 vCPUs (AMD EPYC).", "relaxation of the lowest candidates by B3LYP-D4 in C-PCM water, in PySCF, 5 runs (28 atoms): 59 to 784 s each on 16 vCPUs (AMD EPYC, Intel Xeon).", "search by a learned potential (OrbMol-v2) plus a model of solvation, 5 runs (13 to 28 atoms): 116 to 1,328 s each on 16 vCPUs (AMD EPYC, Intel Xeon).", "vibrations by B3LYP-D4 in C-PCM water, in PySCF, 8 runs (28 atoms): 485 to 900 s each on 32 vCPUs (AMD EPYC, Intel Xeon).", "def2-TZVPD single points in PySCF, in four functionals in SMD water, and in ωB97M-V also in C-PCM and a vacuum, 9 runs (28 atoms): 638 to 832 s each on 8 vCPUs (AMD EPYC, Intel Xeon).", "relaxation of the lowest candidates by B3LYP-D4 in C-PCM water, in PySCF (15 atoms): 231 s on 8 vCPUs (AMD EPYC).", "vibrations by B3LYP-D4 in C-PCM water, in PySCF (15 atoms): 227 s on 16 vCPUs (AMD EPYC).", "relaxation of the lowest candidates by B3LYP-D4 in C-PCM water, in PySCF, 4 runs (3 to 13 atoms): 17 to 108 s each on 4 vCPUs (AMD EPYC).", "vibrations by B3LYP-D4 in C-PCM water, in PySCF, 4 runs (3 to 13 atoms): 7 to 149 s each on 4 vCPUs (AMD EPYC, Intel Xeon).", "search by a learned potential (OrbMol-v2) plus a model of solvation, 3 runs (3 to 9 atoms): 10 to 208 s each on 4 vCPUs (AMD EPYC).", "def2-TZVPD single points in PySCF, in four functionals in SMD water, and in ωB97M-V also in C-PCM and a vacuum, 5 runs (3 to 15 atoms): 18 to 347 s each on 4 vCPUs (AMD EPYC, Intel Xeon)."]}